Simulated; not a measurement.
{"formula": "La2Pd6Ge3", "space_group": "P-62m", "property": "relaxed structure and formation energy", "method": {"name": "r²SCAN", "program": "dft", "known_error": "On alloys and other crystals with few anions or none in our tests, it missed measured formation enthalpies by 0.05 eV per atom and volumes by 1.5% on average. Its competing phases and elements may have used any of our builds. Put on one zero, their energies agreed within 0.13 meV per atom in nine of ten, but about one magnetic run in fifty ended in another state."}, "notes": ["A learned potential took the relaxation's first steps, and DFT finished it. No distortion of lower symmetry was looked for, except any that an order of spins or orbitals brings, so the crystal may be unstable against one.", "The hull is built from a list of measured and predicted phases of these elements, in the same method. Most of those were relaxed by a learned potential and then loosely by DFT, which in a few left the potential's cell as it was.", "In our tests the cohesive energies of 22 transition metals missed by 0.4 eV per atom on average, and a compound carries its elements' errors in proportion.", "The states at the Fermi level are averaged over about 0.1 eV.", "A label such as Pd1 counts that element's sites, in the structure's order.", "The formation energy is relative to double hcp La, fcc Pd (ferromagnetic in r²SCAN, unlike the real metal; the moments lower that metal by about 10 meV per Pd atom) and diamond Ge.", "Our list of phases has no other structure of this formula, so none was compared."], "values": {"formation_energy_eV_per_atom": -0.794, "energy_above_hull_meV_per_atom": 46, "cohesive_energy_eV_per_atom": 4.8, "band_gap_eV": 0.0, "states_at_fermi_level_per_eV_per_atom": 0.61, "unenhanced_sommerfeld_coefficient_mJ_per_K2_per_mol_of_atoms": 1.44, "density_g_per_cm3": 8.83, "volume_Å3_per_atom": 19.39, "magnetic_order": "none", "dimensions_of_bonding": 3, "is_polar": false, "nearest_neighbours_Å": {"Pd–Ge": 2.5, "La–Pd": 3.05}, "neighbours": {"La": "9 Pd (3 at 3.05 and 6 at 3.43 Å) and 6 Ge at 3.25 Å", "Pd1": "2 Ge at 2.50 Å, 6 Pd (2 at 2.71 and 4 at 2.98 Å) and 2 La at 3.05 Å", "Pd2": "3 Ge (1 at 2.50 and 2 at 2.51 Å), 4 Pd at 2.98 Å and 4 La at 3.43 Å", "Ge": "5 Pd (3 at 2.50 and 2 at 2.51 Å) and 4 La at 3.25 Å"}, "lowest_mixture_of_other_formulas": [{"formula": "LaPd3Ge2", "space_group": "C2/m", "share_of_atoms": 0.779, "formation_energy_eV_per_atom": -0.835, "structure_is_from": "Alexandria"}, {"formula": "La4Pd12Ge", "space_group": "Im-3m", "share_of_atoms": 0.221, "formation_energy_eV_per_atom": -0.857, "structure_is_by_analogy": true}], "energy_above_that_mixture_meV_per_atom": 46}, "structure": {"cell": {"a": 7.452, "c": 4.436}, "sites": [["La", "2c", "1/3", "2/3", 0], ["Pd", "3f", 0.2099, 0, 0], ["Pd", "3g", 0.6994, 0, 0.5], ["Ge", "3g", 0.3645, 0, 0.5]], "relaxed_in": "r²SCAN", "before_relaxation": {"source": "a calculated one from the Alexandria database", "space_group": "P-62m", "cell": {"a": 7.487, "c": 4.465}, "sites": [["La", "2c", "1/3", "2/3", 0], ["Pd", "3f", 0.212, 0, 0], ["Pd", "3g", 0.7019, 0, 0.5], ["Ge", "3g", 0.3678, 0, 0.5]]}}, "notes_on_the_results": {"notes": ["No lower state came from starting with parallel or opposed spins."]}, "run_times": {"relaxation_and_ground_state": ["The learned potential PET-MAD, first guess at the structure, which DFT may not use (11 atoms): 23 s on 4 vCPUs (AMD EPYC).", "r²SCAN single point, 8 runs (11 atoms): from 21 s (288 k-points, light settings) to 57 s (200 k-points, spin-polarised, light settings) on 4 vCPUs (Intel Xeon), summing to 4.8 min.", "r²SCAN single point, 4 runs (22 atoms, spin-polarised, light settings): from 17 s (100 k-points) to 58 s (144 k-points) on 16 vCPUs, summing to 2.4 min.", "r²SCAN relaxation (11 atoms, 225 k-points, 5 steps): 11 s on 16 vCPUs (AMD EPYC).", "r²SCAN single point with band energies (11 atoms, 243 k-points, bands at 116 k-points): 16 s on 16 vCPUs (AMD EPYC).", "Together these used 66 vCPU-minutes."]}}